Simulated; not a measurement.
{"formula": "Na3NbS4", "space_group": "Fdd2", "property": "Bader charges", "method": {"name": "r²SCAN, with Bader's analysis of the density", "program": "our DFT code", "known_error": "In our tests on over 100 crystals, our DFT code's and VASP's mean charges of an element differed by 0.01 e in the median, and by about 0.3 e at most, in perchlorates, where our DFT code's match a calculation with all the electrons."}, "notes": ["Sites are numbered by element in the order of the structure's list, and are given only where an element's atoms differ by 0.05 e or more.", "A Bader charge is not an oxidation state: in a salt it's usually smaller, and in an alloy it also counts how the atoms share the space.", "Our own script averages the atoms' charges, and gives any maximum of the density on a bond between two like atoms of a non-metal or metalloid to those atoms.", "The remaining notes are on the crystal's structure and ground state.", "The gap in r²SCAN is typically 20 to 30% too narrow, by our tests."], "values": {"mean_charges_e": {"Na": 0.87, "Nb": 1.95, "S": -1.14}, "charges_of_unlike_sites_e": {"S1": -1.12, "S2": -1.14, "S3": -1.13, "S4": -1.14, "S5": -1.18, "S6": -1.13, "S7": -1.16, "S8": -1.15}, "mean_basin_volumes_Å3": {"Na": 9.9, "Nb": 14.3, "S": 36.8}}, "structure": {"cell": {"a": 27.14, "b": 28.484, "c": 7.907}, "sites": [["Na", "8a", 0, 0, 0], ["Na", "8a", 0, 0, 0.4836], ["Na", "16b", 0.0029, 0.2467, 0.0143], ["Na", "16b", 0.0261, 0.3771, 0.7277], ["Na", "16b", 0.0938, 0.1442, 0.366], ["Na", "16b", 0.1101, 0.3437, 0.1552], ["Na", "16b", 0.1209, 0.4725, 0.2219], ["Nb", "16b", 0.0105, 0.1147, 0.7974], ["Nb", "16b", 0.1233, 0.007, 0.293], ["S", "16b", -0.0005, 0.3446, 0.0532], ["S", "16b", 0.0504, 0.1586, 0.9959], ["S", "16b", 0.0547, 0.0487, 0.7443], ["S", "16b", 0.0564, 0.0536, 0.2486], ["S", "16b", 0.0645, 0.4062, 0.4069], ["S", "16b", 0.0753, 0.2869, 0.7444], ["S", "16b", 0.0833, 0.2497, 0.2959], ["S", "16b", 0.0962, 0.4359, 0.8888]], "relaxed_in": "r²SCAN", "starting_structure": "a calculated one from the Materials Project"}, "ground_state": {"method": "r²SCAN", "program": "our DFT code", "energy_above_hull_meV_per_atom": 0, "magnetic_order": "none"}, "run_times": {"this_property": ["Our DFT code, r²SCAN single point with Bader charges (64 atoms, 24 k-points): 81 s on 16 vCPUs (Intel Xeon)."]}}